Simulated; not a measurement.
{"formula": "RbBiTeSe", "space_group": "R3m", "property": "spin–orbit splittings at the band edges", "method": {"name": "r²SCAN with spin–orbit coupling", "program": "dft", "known_error": "In our tests on 11 semiconductors with no atom heavier than tellurium, r²SCAN's split-off energies were typically 5% under the measured ones (in Carrier and Wei, arXiv:cond-mat/0403409), while its gaps are usually too narrow, and its spin splittings have had only one test against measurement (Sakano et al., arXiv:1205.3005)."}, "notes": ["The bands, and so the gap, were made self-consistent with spin–orbit coupling, with no atom moved.", "Coordinates of k are in the reciprocal axes of the conventional cell.", "The remaining notes are on the crystal's structure and ground state.", "Without spin–orbit coupling, the gap in r²SCAN+rVV10 of a compound of Pb, Bi or Po can be far wider than the real one, as it is in PbTe and Bi₂Te₃.", "With spin–orbit coupling a gap in r²SCAN+rVV10 is usually too narrow, so it needn't be nearer the real one than the gap without."], "values": {"r²SCAN_gap_without_the_coupling_eV": 1.47, "r²SCAN_gap_with_the_coupling_eV": 0.87, "valence_top_at": "near k = (0.1, 0.09, 1.48)", "conduction_bottom_at": "zone-boundary point k = (0, 0, 1.5)", "valence_spin_splitting_meV": 50, "conduction_spin_splitting_meV": 0, "conduction_spin_splitting_coefficient_α_eV_Å": 0.07}, "structure": {"cell": {"a": 4.39, "c": 25.114}, "sites": [["Rb", "3a", 0, 0, 0], ["Bi", "3a", 0, 0, 0.157], ["Te", "3a", 0, 0, 0.5628], ["Se", "3a", 0, 0, 0.7597]], "relaxed_in": "r²SCAN+rVV10", "starting_structure": "a calculated one from the Alexandria database"}, "ground_state": {"method": "r²SCAN+rVV10", "program": "dft", "energy_above_hull_meV_per_atom": 23, "magnetic_order": "none"}, "notes_on_the_results": {"notes": ["Without the coupling, the conduction edge at the zone-boundary point k = (0, 0, 1.5) has three levels within 1.14 eV. With it, the second pair of levels there lies 1.51 eV higher than the first, and the third 2.26 eV higher. The closest fit to one threefold level has a split-off energy of 1.60 eV. That doesn't count as a value, since levels so far apart may be unrelated, and fit by chance.", "Without the coupling, the valence edge isn't a threefold level that lies clear of the other bands, so it gets no split-off energy.", "Spins at the valence edge: the band's two branches lie 50 meV apart. The edge is a valley away from the k-points at which time reversal makes them meet, so it has no linear coefficient.", "Spins at the conduction edge: the band's two branches lie within 1 meV of each other. Near the zone-boundary point k = (0, 0, 1.5) they part by 2αk, with a linear coefficient α of 0.07 eV Å across [0 0 1] and next to nothing along it. The spins circle round the point at right angles to k, in Rashba's pattern. Their component along any one axis makes up at most 50% of their squared length, with each direction of k weighted by its splitting squared. Rashba's pattern makes up 100% of the spins' squared length, with the same weights."]}, "run_times": {"this_property": ["r²SCAN single point, 2 runs (4 atoms): 6 s (81 k-points) and 10 s (338 k-points) on 4 vCPUs (Intel Xeon).", "r²SCAN single point with band energies, 2 runs (4 atoms, 81 k-points): 8 s (bands at 19 k-points) and 12 s (bands at 51 k-points) on 4 vCPUs (Intel Xeon).", "r²SCAN+SOC single point with band energies (4 atoms, 81 k-points, with a search for the band edges over many further k-points): 12 s on 16 vCPUs (Intel Xeon).", "Together these used 5.6 vCPU-minutes."]}}